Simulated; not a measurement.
{"formula": "AlCrCl6", "space_group": "C2", "property": "electric field gradients and quadrupole couplings", "method": {"name": "r²SCAN+U+rVV10 (U = 1 eV on Cr)", "program": "dft", "known_error": "In our tests on 74 crystals, none a known magnet or with a U, 83 quadrupole couplings lay typically 10% from the measured ones, but small ones can be far off, and in four salts with nearly degenerate d orbitals Fe's Mössbauer splittings were mostly 1.6 to 3 times too large."}, "notes": ["The gradients are for atoms at rest. Vzz is the tensor's principal value of largest size. A coupling is the size of eQVzz/h, for the isotope's tabulated quadrupole moment Q (Stone, IAEA, INDC(NDS)-0833, 2021). A site's number counts its element's sites in the structure's order.", "The gradients are those of the magnetic state, whose order, uneven filling of the orbitals or slight distortion can give a site a gradient or an asymmetry that the structure's symmetry forbids. Where it makes a site's atoms differ, the largest is given. An NQR line leaves out the hyperfine field of that order, which would split it.", "The remaining notes are on the crystal's structure and ground state.", "In our tests on five chlorides and bromides, the gap in r²SCAN with a U was up to 1.5 eV too narrow.", "r²SCAN+U+rVV10 can choose the wrong magnetic order, or give one to a crystal that really has none."], "caution": "The crystal's structure or ground state is in some doubt; see the notes after the results.", "values": {"sites": {"Al": {"Vzz_1e21_V_per_m2": 0.071, "asymmetry": 0.11, "isotope": "27Al", "quadrupole_coupling_size_MHz": 0.253, "highest_NQR_line_MHz": 0.076}, "Cr": {"Vzz_1e21_V_per_m2": 0.25, "asymmetry": 0.07, "isotope": "53Cr", "quadrupole_coupling_size_MHz": 0.893, "highest_NQR_line_MHz": 0.447}, "Cl1": {"Vzz_1e21_V_per_m2": -12.3, "asymmetry": 0.5, "Vzz_axis": "at 90° to its shortest bond (to Al)", "isotope": "35Cl", "quadrupole_coupling_size_MHz": 24.4, "highest_NQR_line_MHz": 12.7}, "Cl2": {"Vzz_1e21_V_per_m2": -12.3, "asymmetry": 0.52, "Vzz_axis": "at 90° to its shortest bond (to Al)", "isotope": "35Cl", "quadrupole_coupling_size_MHz": 24.3, "highest_NQR_line_MHz": 12.7}, "Cl3": {"Vzz_1e21_V_per_m2": -12.3, "asymmetry": 0.52, "Vzz_axis": "at 90° to its shortest bond (to Al)", "isotope": "35Cl", "quadrupole_coupling_size_MHz": 24.3, "highest_NQR_line_MHz": 12.7}}}, "structure": {"cell": {"a": 5.953, "b": 10.305, "c": 6.102, "beta": 108.46}, "sites": [["Al", "2a", 0, 0, 0], ["Cr", "2a", 0, 0.3331, 0], ["Cl", "4c", 0.2183, 0.1646, 0.2312], ["Cl", "4c", 0.2456, 0.99, 0.7713], ["Cl", "4c", 0.251, 0.345, 0.771]], "relaxed_in": "r²SCAN+U+rVV10 (U = 1 eV on Cr)", "starting_structure": "a calculated one from the Open Quantum Materials Database"}, "ground_state": {"method": "r²SCAN+U+rVV10", "program": "dft", "energy_above_hull_meV_per_atom": 0, "magnetic_order": "ferromagnetic", "kind_of_order_is_decided_in_this_method": false}, "notes_on_the_results": {"notes": ["By Löwdin's projections, Cl1's p orbital along the axis of Vzz holds 1.93 electrons, and the two across it 1.73 each on average; Cl2's p orbital along the axis of Vzz holds 1.93 electrons, and the two across it 1.73 each on average; Cl3's p orbital along the axis of Vzz holds 1.93 electrons, and the two across it 1.73 each on average. These counts move charge from anions to cations, so they compare only between sites with like neighbours, and to about 0.03 electron. In our tests an imbalance of under 0.2 electron followed the gradient poorly.", "The remaining notes are on the crystal's structure and ground state.", "The magnetic order is undecided, since the lowest states are too close to rank with confidence.", "The gap depends on the order: in r²SCAN+U+rVV10 and on the same k-points, another state, with opposed spins and no net moment, has a gap that is 0.16 eV wider."]}, "run_times": {"this_property": ["r²SCAN+U+rVV10 single point with electric field gradients (8 atoms, 240 k-points, spin-polarised): 17 s on 16 vCPUs (Intel Xeon).", "r²SCAN+U+rVV10 single point (8 atoms, 240 k-points, spin-polarised): 72 s on 16 vCPUs (Intel Xeon).", "Together these used 24 vCPU-minutes."]}}